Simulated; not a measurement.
{"formula": "La2PtCu", "space_group": "Amm2", "property": "electric field gradients and quadrupole couplings", "method": {"name": "r²SCAN", "program": "dft", "known_error": "These runs use's own PAW data, which differ from the ground state's."}, "notes": ["The gradients are for atoms at rest. Vzz is the tensor's principal value of largest size. A coupling is the size of eQVzz/h, for the isotope's tabulated quadrupole moment Q (Stone, IAEA, INDC(NDS)-0833, 2021). A site's number counts its element's sites in the structure's order.", "Spin–orbit coupling is left out, which can move the gradients at and beside Pt. In our tests it moved some heavy elements' by next to nothing, and Bi's in Bi₂Se₃ by over half.", "We haven't compared a gradient at Pt with measurement, so the known error doesn't cover it."], "caution": "Some of these results are doubtful; see the notes after them.", "structure": {"cell": {"a": 4.572, "b": 4.018, "c": 11.006}, "sites": [["La", "2a", 0, 0, 0], ["La", "2b", 0.5, 0, 0.2709], ["Pt", "2a", 0, 0, 0.7126], ["Cu", "2b", 0.5, 0, 0.5605]], "relaxed_in": "r²SCAN", "starting_structure": "a calculated one from the Alexandria database"}, "values": {"sites": {"La1": {"Vzz_1e21_V_per_m2": 1.49, "asymmetry": 0.05, "isotope": "139La", "quadrupole_coupling_size_MHz": 7.44, "highest_NQR_line_MHz": 1.59}, "La2": {"Vzz_1e21_V_per_m2": 8.01, "asymmetry": 0.02, "isotope": "139La", "quadrupole_coupling_size_MHz": 39.9, "highest_NQR_line_MHz": 8.55}, "Pt": {"Vzz_1e21_V_per_m2": 19.8, "asymmetry": 0.59, "Vzz_axis": "along b"}, "Cu": {"Vzz_1e21_V_per_m2": 3.43, "asymmetry": 0.73, "isotope": "63Cu", "quadrupole_coupling_size_MHz": 18.2, "highest_NQR_line_MHz": 9.89}}}, "ground_state": {"method": "r²SCAN", "program": "dft", "energy_above_hull_meV_per_atom": 21, "magnetic_order": "none"}, "notes_on_the_results": {"notes": ["By Löwdin's projections in the DFT code, Pt's d orbitals hold 9.00 electrons, and dxy + dx²−y² − (dxz + dyz)/2 − dz² is −0.02, with z along the axis of Vzz. These counts move charge from anions to cations, so they compare only between sites with like neighbours, and to about 0.03 electron. A positive imbalance makes Vzz more positive, but uneven p orbitals, which aren't counted, often outweigh it.", "The gradient at Pt is what is left of large parts that cancel.", "At La1, La2 and Cu, a coarser mesh of k-points may change the gradient by up to a quarter, or by 0.04 × 10²¹ V/m² where it is small.", "The remaining notes are on the crystal's structure and ground state.", "Another structure of this formula, one from Alexandria in space group P2_1/m, lies 9 meV per atom below the crystal."]}, "run_times": {"this_property": ["r²SCAN single point with electric field gradients (4 atoms, 10,164 k-points): 2.0 min on 16 vCPUs (Intel Xeon).", "r²SCAN single point with electric field gradients on a coarser k-mesh as a check (4 atoms, 3,900 k-points): 1.7 min on 4 vCPUs (Intel Xeon).", "r²SCAN single point (4 atoms, 2,112 k-points): 55 s on 4 vCPUs (AMD EPYC).", "Together these used 43 vCPU-minutes."]}}